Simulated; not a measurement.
{"formula": "CaMoO4", "space_group": "I4_1/a", "property": "core-level shift in X-ray photoemission", "of": {"line": "O 1s", "reference": "IrO₂, in space group 136"}, "method": {"name": "r²SCAN without spin–orbit coupling, with a core electron taken out of one atom in a supercell of 96 atoms, and the valence electrons relaxed (ΔSCF). Our own script subtracts the reference crystal's result", "program": "VASP 6.6.1, with our DFT code and pydefect 0.10.1 for a charged supercell's images", "known_error": "In our tests on 16 lines of oxides with a gap, 11 shifts were 0.4 to 1.5 eV above the measured ones, by 1.1 on average, and the others, which were Ti's and those of the narrow-gap Bi₂O₂Se, were up to 0.8 below them."}, "notes": ["The hole leaves the supercell charged. The screening part includes a correction of +0.51 eV for its periodic images, with the electrons' permittivity of 3.7 to 3.8 that our DFT code gives in r²SCAN.", "Counted from the valence band's top, as the known error's measurements of such crystals are too, a shift tells as much of that top as of the atom's charge. Counted from the Fermi level, as most spectra are, the line would lie higher by up to that top's real distance from the conduction band. The top is r²SCAN's, whose error differs between kinds of state, so a small shift between two crystals with unlike tops may be the functional's.", "A positive shift is a higher binding energy than the reference's. The initial-state part is from the level's depth in the ground state, and the screening part is positive where the hole is screened less well than in the reference. Satellites, vibrations and surfaces are left out.", "The level's depth is from the crystal's own cell, and the screening part from two runs of the supercell with the same settings, with the hole and without. There the hole's atom is a species of its own, and the others may have softer PAW files.", "The reference was calculated at its measured structure.", "The remaining notes are on the crystal's structure and ground state.", "In a wide-gap oxide of Ti, V, Nb, Ta, Mo or W, the gap in r²SCAN is typically 0 to 15% below the measured edge of absorption, by our tests."], "caution": "The crystal's structure or ground state is in some doubt; see the notes after the results.", "values": {"binding_energy_from_the_valence_band_top_eV": 528.04, "binding_energy_shift_eV": -1.96, "initial_state_part_eV": -3.39, "screening_part_eV": 1.42, "counted_from": "the valence band's top", "reference_counted_from": "the Fermi level"}, "structure": {"origin_choice": 2, "cell": {"a": 5.226, "c": 11.383}, "sites": [["Ca", "4a", 0, 0.25, 0.125], ["Mo", "4b", 0, 0.25, 0.625], ["O", "16f", 0.1506, 0.0075, 0.7097]], "relaxed_in": "r²SCAN", "starting_structure": "a measured one from the Crystallography Open Database"}, "ground_state": {"method": "r²SCAN", "program": "our DFT code", "energy_above_hull_meV_per_atom": 0, "magnetic_order": "none"}, "notes_on_the_results": {"notes": ["The remaining notes are on the crystal's structure and ground state.", "Learned potentials relaxed some other structures of this formula and put them higher, and DFT didn't calculate them, so one may still be lower."]}, "run_times": {"this_property": ["Our DFT code, r²SCAN DFPT permittivity and Born charges with their ground state (12 atoms, 75 k-points): 45 s on 16 vCPUs (Intel Xeon).", "pydefect, image-charge correction: 2 s on 4 vCPUs (AMD EPYC).", "Its runs, timed or not, include those on its reference."]}}